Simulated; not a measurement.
{"formula": "Ca5MnPb3", "space_group": "P6_3/mcm", "property": "magnetocrystalline anisotropy and orbital moments", "method": {"name": "r²SCAN with spin–orbit coupling, in the projected form, by second variation, summed by tetrahedra, without the spins' canting", "program": "dft", "known_error": "On 20 ferromagnetic metals in our tests, given their measured structures and orders, it had the measured easy direction for 16 and the anisotropy constant within a factor of two for 10, but another order can reverse its sign. r²SCAN has no unique form for spins that can tilt. On 60 random magnets with small cells, in the DFT code but with smearing, older PAW data and coarser k-meshes, the spin–orbit part in its multicollinear form, which we trust less, differed from the projected form's by a median of 21%, and had the other sign for 6."}, "notes": ["These values belong to the calculated collinear order, which may well not be the real one, and another order would have others.", "With so heavy an element, second variation can be a third off a self-consistent result.", "The anisotropy is for 0 K, and includes the dipolar energy. We haven't tested the orbital moments against measurements.", "The remaining notes are on the crystal's structure and ground state.", "r²SCAN can give a metal moments that are too large, or that the real one lacks, and can choose the wrong order."], "structure": {"cell": {"a": 9.403, "c": 6.919}, "sites": [["Ca", "4d", "1/3", "2/3", 0], ["Ca", "6g", 0.3001, 0, 0.25], ["Mn", "2b", 0, 0, 0], ["Pb", "6g", 0.6441, 0, 0.25]], "relaxed_in": "r²SCAN", "starting_structure": "a calculated one from the Materials Project"}, "values": {"anisotropy_constant_MJ_per_m3": 1.26, "anisotropy_energy_meV_per_magnetic_atom": 2.1, "easy_axis": "c", "direction_is_clear_of_the_k_point_error": true, "orbital_moments_μB": {"spins along c": {"Mn": 0.026}, "spins along a": {"Mn": 0.037}}}, "ground_state": {"method": "r²SCAN", "program": "dft", "energy_above_hull_meV_per_atom": 125, "magnetic_order": "antiferromagnetic"}, "notes_on_the_results": {"notes": ["In the calculated order, spins are opposed in all of the Mn–Mn pairs at 3.46 Å. The real crystal's pattern can be another.", "Spin–orbit coupling is added to the collinear state by second variation. In r²SCAN the spin moments within atomic spheres are Mn ±4.74 μB.", "The easy axis is c. Spins at right angles to it, along a, cost 2.08 meV per magnetic atom more, so K = 1.26 MJ/m³, to within about 0.12 from the k-points and how they are summed.", "In meV per magnetic atom, the energy along a less that along c is made of +1.75 from spin–orbit coupling in second variation with smearing, +0.41 from removing the smearing and −0.08 from the dipolar fields between the atoms (without a sample's shape). Half the change in each element's spin–orbit energy is Ca +0.02, Mn −0.27, Pb +0.62. That splits what two elements cause together equally between them, and would add up to the first part if second order were exact. Here the shares add up to +0.36, which is far from it, so they are at best a rough guide to which element causes the anisotropy.", "Orbital moments are means over a site's atoms, projected on orthogonalised (Löwdin) atomic orbitals, in second variation, and positive where parallel to the atom's spin.", "The dipolar part is summed over the spin density of the run without spin–orbit coupling. It leaves out each atom's field on itself, taking an atom to be all the points that lie nearest to it.", "In its projected form, r²SCAN sees the spin density only along the direction that is being tested, so a tilt of the spins away from that direction has no exchange field. Symmetry lets the spins cant when they lie along some of these directions. The projected form leaves out the energy of that canting, which can exceed the whole anisotropy, and reverse its sign.", "By the DFT code's own check, second variation's spin–orbit part may be off even in sign, through terms of higher order in the coupling or too coarse a k-mesh.", "The finest k-mesh has 2,592 points. The directions' energies are summed on it by tetrahedra, which have no smearing but converge more slowly with the k-mesh. The density, the spin and orbital moments and the elements' shares have a Gaussian smearing of 0.1 eV. The PAW data and the cutoff, of 528 eV, are the defaults of the DFT code."]}, "run_times": {"this_property": ["r²SCAN single point (18 atoms, 96 k-points, spin-polarised): 31 s on 8 vCPUs (Intel Xeon).", "NumPy and SciPy, dipolar sum over the spin density: 17 s on 8 vCPUs (Intel Xeon).", "r²SCAN single point with force-theorem magnetic anisotropy, continued from the converged state, 2 runs (18 atoms, 96 k-points, spin-polarised): 4.9 min (768-point k-mesh for the non-self-consistent bands) and 10 min (2,592-point k-mesh for the non-self-consistent bands) on 8 vCPUs (Intel Xeon).", "Together these used 2.1 vCPU-hours."]}}